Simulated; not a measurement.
{"formula": "TlPuVCl6", "space_group": "P-31c", "property": "altermagnetism and spin splitting", "method": {"name": "r²SCAN+U (U = 1 eV on Pu and 1 eV on V)", "program": "dft", "known_error": "Its classing of a given order agreed with a second analysis for all 137 antiferromagnets in our tests, so it is as sure as the calculated order and structure."}, "notes": ["The values leave out spin–orbit coupling.", "The remaining notes are on the crystal's structure and ground state.", "The moments on plutonium are the spins alone, without the orbital moment, which opposes the spin and is usually as large or larger. The real moments on plutonium, and their order, may be quite different, or they may vanish. With five 5f electrons plutonium's real moment is about 1 μB at most, and with six it is zero, so a larger spin here doesn't mean a larger real moment.", "In our tests on five chlorides and bromides, the gap in r²SCAN with a U was up to 1.5 eV too narrow.", "r²SCAN+U can choose the wrong magnetic order, or give one to a crystal that really has none."], "caution": "The crystal's structure or ground state is in some doubt; see the notes after the results.", "values": {"is_altermagnet": false, "largest_spin_moment_within_a_sphere_μB": 4.72}, "structure": {"cell": {"a": 6.823, "c": 13.94}, "sites": [["Tl", "2b", 0, 0, 0], ["Pu", "2c", "1/3", "2/3", 0.25], ["V", "2d", "2/3", "1/3", 0.25], ["Cl", "12i", 0.0253, 0.3777, 0.6446]], "relaxed_in": "r²SCAN+U (U = 1 eV on Pu and 1 eV on V)", "starting_structure": "a calculated one from the Alexandria database"}, "ground_state": {"method": "r²SCAN+U", "program": "dft", "energy_above_hull_meV_per_atom": 38, "magnetic_order": "antiferromagnetic"}, "notes_on_the_results": {"notes": ["In the calculated order, spins are opposed in 2/3 of the Pu–V pairs at 3.94 Å. The real crystal's pattern can be another.", "It isn't an altermagnet, since a translation takes one spin's atoms to the other's, which makes the two spins' bands the same at every k-point. None of the orders that were searched is one.", "The remaining notes are on the crystal's structure and ground state.", "An order of the f orbitals shifts atoms by up to 0.02 Å, which is averaged out in the structure that is given.", "The ground state's band edges weren't searched for again with spin–orbit coupling, so its gap with that may be too wide."]}}